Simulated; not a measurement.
{"formula": "Y8RuAu2", "space_group": "C2/m", "property": "Mössbauer parameters", "of": {"nucleus": "197Au"}, "method": {"name": "r²SCAN", "program": "dft", "known_error": "Those of linear gold(I) were 11 to 38% too small, and those of square-planar gold(III) up to 1.9 mm/s off, most of all where the measured one is near zero. These runs use the DFT code's usual PAW data, as the ground state did."}, "notes": ["The hyperfine field rests on the calculated magnetic order, leaves out its orbital and dipolar parts, which can be as large, and isn't given as a value. It has hardly been tested at this nucleus, and may be several times off.", "Spin–orbit coupling is left out, which can move the gradients at and beside Au. In our tests it moved some heavy elements' by next to nothing, and Bi's in Bi₂Se₃ by over half.", "The gradients are those of the magnetic state, whose order, uneven filling of the orbitals or slight distortion can give a site a gradient or an asymmetry that the structure's symmetry forbids.", "The line was fitted to shifts from −1.47 to +2.45 mm/s, so one outside that range may be further off."], "caution": "The crystal's structure or ground state is in some doubt; see the notes after the results.", "structure": {"cell": {"a": 17.429, "b": 5.161, "c": 6.818, "beta": 107.22}, "sites": [["Y", "4i", 0.0902, 0, 0.4341], ["Y", "4i", 0.1616, 0, 0.9656], ["Y", "4i", 0.3004, 0, 0.6909], ["Y", "4i", 0.4697, 0, 0.2054], ["Ru", "2a", 0, 0, 0], ["Au", "4i", 0.3139, 0, 0.2842]], "relaxed_in": "r²SCAN", "starting_structure": "a calculated one from the Alexandria database"}, "values": {"sites": {"Au": {"isomer_shift_mm_per_s": null, "quadrupole_splitting_mm_per_s": -2.26, "Vzz_1e21_V_per_m2": -20.5, "asymmetry": 0.47, "Vzz_axis": "along b", "contact_hyperfine_field_T": null}}}, "ground_state": {"method": "r²SCAN", "program": "dft", "energy_above_hull_meV_per_atom": 43, "magnetic_order": "ferromagnetic", "kind_of_order_is_decided_in_this_method": false}, "notes_on_the_results": {"notes": ["The parameters are for atoms at rest. Velocities are for the γ ray of 77.3 keV. The splitting has the sign of eQVzz, for the ground level's tabulated quadrupole moment Q of +547 mb (Stone, IAEA, INDC(NDS)-0833, 2021).", "At Au the isomer shift comes out as +5.83 mm/s.", "At Au the calculation gives a contact hyperfine field of +5.8 T, counted as positive along the crystal's net spin moment.", "By Löwdin's projections in the DFT code, Au's d orbitals hold 9.51 electrons, and dxy + dx²−y² − (dxz + dyz)/2 − dz² is +0.01, with z along the axis of Vzz. These counts move charge from anions to cations, so they compare only between sites with like neighbours, and to about 0.03 electron. A positive imbalance makes Vzz more positive, but uneven p orbitals, which aren't counted, often outweigh it.", "The isomer shift is against a source in Pt, from the density at the nucleus by a straight line that is fitted to the measured shifts of 12 sites. It misses those by nearly a fifth of their range, so the shift isn't given as a value.", "The remaining notes are on the crystal's structure and ground state.", "The magnetic order is undecided, since a rougher run with opposed spins, which are slight within the atomic spheres, ended near or below parallel spins and wasn't followed up. DFT often gives a metal weak moments that the real one lacks, so this one's may not be real."]}, "run_times": {"this_property": ["r²SCAN single point with electric field gradients (11 atoms, 800 k-points, spin-polarised): 3.7 min on 16 vCPUs (Intel Xeon).", "r²SCAN single point with electric field gradients on a coarser k-mesh as a check (11 atoms, 320 k-points, spin-polarised): 2.2 min on 16 vCPUs (Intel Xeon).", "r²SCAN single point (11 atoms, 320 k-points, spin-polarised): 33 s on 16 vCPUs (AMD EPYC).", "Together these used 1.7 vCPU-hours."]}}